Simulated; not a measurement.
{"formula": "BaSrMg2F8", "space_group": "I-4", "property": "Seebeck coefficient against doping and temperature", "of": {"carriers": "holes"}, "method": {"name": "Boltzmann equation at a constant relaxation time, on HSE06's bands with spin–orbit coupling, as our own script fitted them to its levels and r²SCAN's", "program": "Our DFT code and BoltzTraP2 26.3.1", "known_error": "In our only tests with gaps over 1 eV in r²SCAN, on three oxides and TiCoSb, whose gaps reach 2.2 eV, it fell short of all 14 measured coefficients, typically by a third."}, "notes": ["BoltzTraP2 interpolated the bands from 79 k-points that symmetry leaves distinct, and misses further points near the edges by about 3 meV.", "Each mass is that of one parabolic band with as many holes and the same conductivity or Seebeck coefficient.", "The values without an axis are for grains of all orientations side by side.", "While one sign of carrier conducts, the coefficient depends on how the relaxation time changes with energy, and not on its length. The second set of values has scattering in proportion to the density of states, which in doped crystals missed measurements by more, nearly always falling short, and sometimes had the wrong sign.", "Doping only moves the Fermi level in the static crystal's bands, which is crude at 10²¹ per cm³. Phonon drag and polarons are left out, and whether the crystal can be so doped or so heated isn't calculated.", "The remaining notes are on the crystal's structure and ground state.", "The gap of a halide in r²SCAN is typically 25 to 35% too narrow, by our tests."], "caution": "Some of these results are doubtful; see the notes after them.", "values": {"net_doping_per_cm3": [1e+18, 1e+19, 1e+20, 1e+21], "seebeck_coefficient_microvolt_per_K": {"300 K": [765, 567, 370, 184], "600 K": [849, 651, 453, 257], "900 K": [894, 696, 497, 300]}, "seebeck_coefficient_with_scattering_by_density_of_states_microvolt_per_K": {"300 K": [671, 473, 277, 98], "600 K": [785, 586, 389, 195], "900 K": [844, 646, 448, 252]}, "seebeck_coefficient_by_axis_microvolt_per_K": {"a": {"300 K": [769, 571, 375, 189], "600 K": [852, 654, 456, 259], "900 K": [895, 697, 498, 301]}, "c": {"300 K": [754, 556, 359, 173], "600 K": [842, 644, 446, 250], "900 K": [892, 693, 495, 298]}}, "conductivity_over_relaxation_time_1e18_per_ohm_m_s": {"300 K": [0.0033, 0.033, 0.32, 2.7], "600 K": [0.0016, 0.016, 0.16, 1.5], "900 K": [0.0011, 0.011, 0.11, 1.0]}, "conductivity_over_relaxation_time_by_axis_1e18_per_ohm_m_s": {"a": {"300 K": [0.0035, 0.035, 0.34, 2.9], "600 K": [0.0018, 0.018, 0.18, 1.6], "900 K": [0.0012, 0.012, 0.12, 1.1]}, "c": {"300 K": [0.0029, 0.029, 0.28, 2.3], "600 K": [0.0013, 0.013, 0.13, 1.2], "900 K": [0.00085, 0.0085, 0.085, 0.81]}}, "fermi_level_below_the_valence_band_top_eV": {"300 K": [-0.17, -0.11, -0.05, 0.01], "600 K": [-0.42, -0.3, -0.18, -0.05], "900 K": [-0.68, -0.5, -0.32, -0.14]}, "conductivity_mass_in_electron_masses": {"300 K": [8.6, 8.6, 8.8, 10], "600 K": [17, 17, 18, 19], "900 K": [26, 26, 26, 27]}, "seebeck_mass_in_electron_masses": {"300 K": [8.2, 8.2, 8.2, 8.4], "600 K": [7.9, 7.9, 7.9, 7.7], "900 K": [7.4, 7.4, 7.4, 7.3]}, "highest_power_factor_over_relaxation_time_1e10_W_per_m_K2_s": {"300 K": 9.2, "600 K": 9.8, "900 K": 9.3}, "doping_at_that_power_factor_per_cm3": {"300 K": 1e+21, "600 K": 1e+21, "900 K": 1e+21}, "seebeck_coefficient_at_that_power_factor_microvolt_per_K": {"300 K": 184, "600 K": 257, "900 K": 300}, "gap_of_these_bands_eV": 8.86}, "structure": {"cell": {"a": 5.538, "c": 11.938}, "sites": [["Ba", "2a", 0, 0, 0], ["Sr", "2c", 0, 0.5, 0.25], ["Mg", "2b", 0, 0, 0.5], ["Mg", "2d", 0, 0.5, 0.75], ["F", "8g", 0.1442, 0.2478, 0.4137], ["F", "8g", 0.1668, 0.744, 0.8289]], "relaxed_in": "r²SCAN", "starting_structure": "a calculated one from the Alexandria database"}, "ground_state": {"method": "r²SCAN", "program": "our DFT code", "energy_above_hull_meV_per_atom": 88, "magnetic_order": "none"}, "repeats": [{"of": "Boltzmann transport at a constant relaxation time", "report": ["VASP repeated HSE06, without spin–orbit coupling and on a coarser k-mesh, at 38 of the fit's k-points, chiefly those near the carriers' band edges. Its levels near the edges there differ from our DFT code's by up to 19 meV, and the fit was made again with those differences added. What the finer mesh and the coupling do to the bands is still our DFT code's, and is unchecked. The interpolation, the sums and what is assumed of the scattering are the same for both codes.", "The bands then have a gap of 8.84 eV.", "At the same dopings, the Seebeck coefficients in μV/K are 766, 568, 371 and 185 at 300 K; 850, 652, 453 and 257 at 600 K; 894, 696, 498 and 300 at 900 K.", "The doped conductivities over the relaxation time, in 10¹⁸/(Ω m s), are 0.0033, 0.033, 0.32 and 2.7 at 300 K; 0.0016, 0.016, 0.16 and 1.5 at 600 K; 0.0011, 0.011, 0.11 and 1.0 at 900 K."], "run_times": {"this_calculation": ["Our DFT code, HSE06 single point with band energies, 7 runs (12 atoms, 16 k-points): from 11 s to 20 s (both of those: bands at 5 k-points) on 16 vCPUs (Intel Xeon), summing to 1.9 min.", "BoltzTraP2, band interpolation and Boltzmann transport (12 atoms, 34 bands, 79 irreducible k-points): 12 s on 4 vCPUs (AMD EPYC).", "BoltzTraP2, band interpolation and search for valleys (12 atoms, 34 bands, 79 irreducible k-points): 3 s on 4 vCPUs (AMD EPYC)."]}}], "notes_on_the_results": {"notes": ["The holes are so heavy that they may hop rather than move in bands, which the calculation assumes.", "The bands are r²SCAN's, corrected by a fit to HSE06's own levels at 38 k-points. Near the edges the fit misses a point that is left out of it by about 2 meV, on average.", "The bands have a gap of 8.86 eV, against a gap of 7.51 eV in r²SCAN with spin–orbit coupling.", "Within 0.3 eV of their top, the valence bands have maxima at a point near k = (0.13, 0.35, 1) (4 valleys, in one spin–orbit branch), at Γ (one valley, 0.03 eV lower), at Γ (one valley, 0.06 eV lower), at the zone-boundary point k = (0.5, 0, 0.5) (2 valleys, in one spin–orbit branch, 0.07 eV lower) and further off at other points. Here k is in the reciprocal axes of the conventional cell. Valleys with a barrier of under 15 meV between them count as one. Where the coupling parts the spins, a valley that is named for a point may lie beside it.", "The highest power factor is sought among the dopings of 10¹⁷ to 10²¹ per cm³ that give the coefficient the carriers' own sign, and leave the Fermi level within 0.5 eV of the gap. At 300, 600 and 900 K it is still rising at one of those limits."]}, "run_times": {"this_property": ["Our DFT code, r²SCAN+SOC single point with band energies, 4 runs (12 atoms, 4×4×4 k-mesh): from 17 s (bands at 6 k-points) to 33 s (bands at 60 k-points) on 16 vCPUs (Intel Xeon), summing to 1.7 min.", "Our DFT code, HSE06+SOC single point with band energies, 2 runs (12 atoms, 3×3×3 k-mesh, light settings): 2.4 min (bands at 14 k-points) and 3.7 min (bands at 18 k-points) on 16 vCPUs (Intel Xeon).", "BoltzTraP2, band interpolation and Boltzmann transport (12 atoms, 34 bands, 79 irreducible k-points): 10 s on 4 vCPUs (AMD EPYC).", "BoltzTraP2, band interpolation and search for valleys (12 atoms, 34 bands, 79 irreducible k-points): 3 s on 4 vCPUs (AMD EPYC)."]}}